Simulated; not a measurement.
{"formula": "La3Pd4In7", "space_group": "C2/m", "property": "Bader charges", "method": {"name": "r²SCAN, with Bader's analysis of the density", "program": "our DFT code", "known_error": "In our tests on over 100 crystals, our DFT code's and VASP's mean charges of an element differed by 0.01 e in the median, and by about 0.3 e at most, in perchlorates, where our DFT code's match a calculation with all the electrons."}, "notes": ["Sites are numbered by element in the order of the structure's list, and are given only where an element's atoms differ by 0.05 e or more.", "A Bader charge is not an oxidation state: in a salt it's usually smaller, and in an alloy it also counts how the atoms share the space.", "Our own script averages the atoms' charges, and gives any maximum of the density on a bond between two like atoms of a non-metal or metalloid to those atoms.", "Electrons between the atoms, as in an electride, count as an atom's unless the density has a maximum there."], "structure": {"cell": {"a": 16.775, "b": 4.608, "c": 10.078, "beta": 123.25}, "sites": [["La", "2a", 0, 0, 0], ["La", "4i", 0.3093, 0, 0.3035], ["Pd", "4i", 0.119, 0, 0.8458], ["Pd", "4i", 0.3374, 0, 0.7197], ["In", "2c", 0, 0, 0.5], ["In", "4i", 0.1593, 0, 0.4267], ["In", "4i", 0.3184, 0, 0.9702], ["In", "4i", 0.496, 0, 0.7142]], "relaxed_in": "r²SCAN", "starting_structure": "a calculated one from the Alexandria database"}, "values": {"mean_charges_e": {"La": 1.49, "Pd": -1.06, "In": -0.03}, "charges_of_unlike_sites_e": {"La1": 1.6, "La2": 1.44, "Pd1": -1.01, "Pd2": -1.12, "In1": -0.26, "In2": -0.01, "In3": 0.05, "In4": -0.02}, "mean_basin_volumes_Å3": {"La": 23.3, "Pd": 23.9, "In": 22.9}}, "ground_state": {"method": "r²SCAN", "program": "our DFT code", "energy_above_hull_meV_per_atom": 9, "magnetic_order": "none"}, "run_times": {"this_property": ["Our DFT code, r²SCAN single point with Bader charges (14 atoms, 288 k-points): 27 s on 16 vCPUs (AMD EPYC)."]}}